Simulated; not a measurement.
{"material": "amorphous SiO₂/largely crystalline HfO₂ with an oxide layer of 50% Pr and 50% Zr", "family": "dipole layers between amorphous silica and largely crystalline hafnia", "design": {"dopant": "Zr", "codopant": "Pr", "share": 50}, "added_cations_1e14_per_cm2": {"Pr": 3.63, "Zr": 3.63}, "method": "Learned potentials made this structure. NEP89 quenched the two films, and PET-MAD relaxed them, and then, with every mass set to 25 u, melted the middle of the stack at 5000 K, held it at 3200 K for 4.5 ps, cooled it to 1400 K in 9 ps and then to 100 K, and relaxed it. r²SCAN in our DFT code at 500 eV (PAW, Γ point, dipole correction) then relaxed it for up to 12 steps, towards 0.12 eV/Å. Atoms tagged 0 stayed where the potentials put them, and those tagged 2 moved as one body. The undoped stacks' and crystalline oxides' values were calculated beforehand in our DFT code, with the same PAW files. A threshold shift is the vacuum step of a blank, which is the same stack with a layer of HfO₂, less this stack's. The learned potential is poor for open 4f shells, so it melted La in place of Pr, and only the DFT relaxation tells the two apart. There Pr is trivalent, with its 4f electrons held in the core, so their levels are left out of the gap.", "check_against_measurements": "This method missed its check: for six elements, differences between mean shifts were 0.32 V off, where 0.25 was allowed and predicting no change gives 0.44. That supports a large change's direction, and not its size. The other quantities are unchecked. No measured shift was compared for Pr. No measured shift was compared for Zr.", "limits": "There is no silicon channel, gate metal or fixed charge, and the layer was put at the interface by hand. The potentials have no explicit long-range electrostatics. PET-MAD's energies favour large dipoles more than r²SCAN's do, so it probably exaggerates differences between layers. The slab's free faces can set its gap. The melt's height is fixed by an assumed volume for each oxide, which the added thickness mostly repeats.", "note": "This is one small glass. Its step scatters from glass to glass by 0.6 to 1.2 V, depending on the layer, so only the mean of many is a prediction. A state's shares are as our DFT code divides it among the atoms, and another division would give other shares.", "caution": "Some of these results are doubtful; see the notes after them.", "zero_of_the_shifts": "The blank only adds HfO₂ to HfO₂, which should shift nothing, yet its vacuum step lies 0.26 ± 0.05 V from that of the stack with no layer, for an unknown cause. So the zero of these shifts is unsure by about that much, and those from the blank were mostly more negative than the measured ones.", "threshold_shift_of_all_cells_V": {"mean": -0.477, "standard_error": 0.066, "cells": 127, "mean_from_the_stack_with_no_layer": -0.214}, "r2SCAN": {"vacuum_step_hafnia_less_silica_eV": -1.688, "slab_gap_eV": 4.2, "highest_filled_state_shares": {"O": 0.93, "Si": 0.0, "Hf": 0.06, "Pr": 0.0, "Zr": 0.0}, "lowest_empty_state_shares": {"O": 0.46, "Si": 0.01, "Hf": 0.1, "Pr": 0.38, "Zr": 0.04}, "threshold_shift_V": 0.096, "largest_force_left_eV_per_angstrom": 0.093, "dopants": {"Pr": {"effective_coordination_number": 4.58, "oxygen_bond_angstrom": 2.349, "share_of_its_oxygens_on_Si": 0.4, "share_of_its_oxygens_on_Hf": 0.65}, "Zr": {"effective_coordination_number": 4.65, "oxygen_bond_angstrom": 2.026, "share_of_its_oxygens_on_Si": 0.5, "share_of_its_oxygens_on_Hf": 0.44}}, "Si_O_Si_bridges": 39, "oxygens_on_one_Si": 18, "O_O_bonds": 0}, "structure_from_the_learned_potentials": {"cell_angstrom": [10.5, 10.5, 29.0], "elements": "O O O Si O Si O Si O O O Si Si O Si O Si O O Si O O O Si Si O O O Si Si O Si O Si O Si O Si O Si O O Si O Si O O O O Si O O O O O O O O O O Si O Si O Si O O O O O Si O O O O O Hf O Hf Hf Hf Hf O O O O Hf O O Hf O O Hf O O Hf O O Hf O O O Hf O O O O Hf O Hf Hf O O O Hf O Hf O Hf O Hf O O Hf O O O O O O O O O O Hf Hf O Hf O Hf O O Hf O O Pr O O O Pr Zr O Zr O O Zr O Zr Pr O O O O Pr O O", "tags": "0001011001011100000101101101110001101010100110110100101011000011010100011111211122112121222222122211211121212212221112121112222121121121221221121111111111111111111111", "positions_angstrom": [[5.747, 2.725, 7.439], [1.735, 3.892, 5.47], [0.318, 4.396, 7.616], [6.223, 3.132, 8.952], [6.294, 5.914, 7.299], [3.543, 3.992, 10.37], [2.209, 3.762, 9.467], [0.259, 4.372, 5.989], [9.318, 0.576, 5.208], [9.166, 5.236, 12.389], [5.131, 6.697, 5.203], [1.648, 9.809, 12.441], [1.038, 4.786, 9.003], [10.24, 2.665, 11.915], [8.843, 1.992, 5.869], [10.344, 5.91, 5.586], [7.461, 5.685, 8.401], [9.013, 8.357, 5.848], [1.593, 8.544, 7.572], [6.494, 7.872, 10.539], [6.5, 4.325, 5.248], [5.688, 8.875, 9.513], [0.19, 10.413, 12.007], [5.953, 2.95, 5.85], [1.546, 7.834, 9.015], [5.894, 6.769, 15.885], [3.918, 0.04, 8.435], [10.467, 4.806, 10.234], [10.308, 4.305, 11.803], [4.26, 8.952, 8.776], [9.634, 3.344, 5.379], [9.035, 6.769, 6.05], [1.346, 0.962, 8.241], [1.784, 5.33, 13.98], [4.923, 3.888, 9.542], [6.416, 5.857, 5.669], [0.279, 8.143, 9.898], [2.049, 9.017, 6.09], [6.767, 2.093, 10.065], [10.226, 0.905, 8.272], [7.065, 6.535, 9.729], [4.352, 7.884, 7.542], [3.193, 3.701, 6.198], [1.684, 6.244, 8.783], [7.219, 6.606, 16.738], [0.735, 9.336, 5.232], [3.038, 8.288, 9.738], [3.586, 2.98, 11.613], [9.304, 1.963, 7.438], [6.928, 1.638, 11.643], [8.743, 6.346, 7.623], [9.842, 10.011, 7.545], [1.193, 4.772, 12.586], [4.4, 3.028, 5.285], [7.771, 8.469, 11.266], [3.531, 5.275, 6.679], [3.415, 5.526, 10.861], [1.953, 4.203, 15.124], [7.236, 1.981, 5.533], [2.794, 10.474, 6.197], [9.833, 9.723, 5.945], [7.792, 6.409, 5.095], [9.831, 1.16, 11.399], [6.892, 2.725, 12.846], [3.943, 6.858, 6.305], [9.855, 1.106, 9.805], [7.516, 4.09, 8.718], [8.591, 6.709, 15.925], [2.828, 7.73, 5.492], [3.059, 2.506, 7.32], [2.815, 0.906, 7.55], [1.898, 10.176, 13.98], [3.969, 7.872, 18.274], [2.205, 2.772, 20.271], [9.378, 3.789, 16.165], [2.21, 8.019, 20.249], [0.48, 5.62, 23.475], [3.204, 6.124, 13.674], [9.25, 4.09, 18.3], [0.559, 1.515, 19.733], [2.231, 8.284, 22.37], [7.478, 5.62, 23.475], [5.622, 10.196, 16.502], [2.146, 0.254, 20.084], [7.48, 6.873, 21.891], [7.344, 5.304, 17.748], [9.229, 8.284, 22.373], [5.701, 2.556, 20.151], [7.477, 4.149, 22.087], [5.726, 3.033, 22.377], [0.478, 9.399, 22.087], [9.227, 4.472, 23.902], [7.48, 0.368, 23.481], [7.477, 1.622, 21.899], [4.375, 1.47, 14.425], [0.479, 0.367, 23.481], [5.734, 9.721, 23.902], [2.229, 4.47, 23.904], [0.766, 2.886, 16.148], [0.152, 5.566, 17.743], [7.482, 9.401, 22.084], [7.208, 7.785, 17.95], [7.417, 6.645, 19.843], [4.115, 2.58, 18.117], [5.724, 1.665, 23.853], [2.312, 1.468, 16.283], [2.227, 6.913, 23.842], [0.526, 6.525, 19.738], [5.729, 6.916, 23.845], [3.978, 5.62, 23.473], [5.683, 3.861, 18.279], [3.975, 4.147, 22.085], [9.227, 9.719, 23.905], [9.23, 1.663, 23.853], [2.248, 9.252, 18.64], [9.085, 7.998, 20.195], [5.588, 9.239, 18.244], [2.226, 1.66, 23.856], [10.479, 7.06, 16.347], [5.726, 4.475, 23.899], [3.736, 1.589, 19.836], [9.146, 5.494, 19.797], [4.015, 10.495, 18.518], [2.227, 3.03, 22.38], [0.478, 6.872, 21.89], [3.979, 6.873, 21.889], [2.231, 9.718, 23.9], [7.603, 2.821, 18.274], [9.231, 6.914, 23.847], [9.339, 0.444, 19.914], [5.808, 5.33, 19.926], [0.479, 1.62, 21.898], [2.222, 5.534, 19.768], [0.562, 7.929, 18.264], [9.227, 3.032, 22.379], [3.99, 6.409, 19.74], [3.976, 1.621, 21.898], [5.732, 8.284, 22.37], [2.325, 8.812, 16.524], [3.981, 0.368, 23.48], [3.983, 9.4, 22.086], [9.317, 2.912, 20.215], [7.654, 1.613, 19.866], [0.479, 4.147, 22.088], [10.242, 1.411, 15.337], [7.778, 2.648, 14.953], [5.884, 2.917, 16.307], [0.898, 6.506, 14.699], [2.846, 10.486, 11.627], [3.689, 6.704, 16.179], [4.04, 1.299, 12.527], [5.334, 7.517, 11.644], [4.454, 1.374, 16.381], [5.782, 8.017, 20.187], [1.685, 8.188, 12.262], [1.091, 10.307, 15.789], [0.73, 0.083, 18.023], [3.453, 7.12, 11.86], [9.126, 9.435, 18.286], [5.709, 0.594, 11.85], [8.335, 0.854, 11.88], [0.366, 2.804, 18.125], [4.318, 5.319, 17.879], [9.664, 7.479, 11.728], [10.027, 9.001, 16.016], [6.927, 10.468, 19.01]]}, "structure_after_r2SCAN": {"cell_angstrom": [10.5, 10.5, 29.0], "elements": "O O O Si O Si O Si O O O Si Si O Si O Si O O Si O O O Si Si O O O Si Si O Si O Si O Si O Si O Si O O Si O Si O O O O Si O O O O O O O O O O Si O Si O Si O O O O O Si O O O O O Hf O Hf Hf Hf Hf O O O O Hf O O Hf O O Hf O O Hf O O Hf O O O Hf O O O O Hf O Hf Hf O O O Hf O Hf O Hf O Hf O O Hf O O O O O O O O O O Hf Hf O Hf O Hf O O Hf O O Pr O O O Pr Zr O Zr O O Zr O Zr Pr O O O O Pr O O", "tags": "0001011001011100000101101101110001101010100110110100101011000011010100011111211122112121222222122211211121212212221112121112222121121121221221121111111111111111111111", "positions_angstrom": [[5.747, 2.725, 7.439], [1.735, 3.892, 5.47], [0.318, 4.396, 7.616], [6.174, 3.195, 8.944], [6.294, 5.914, 7.299], [3.535, 4.074, 10.314], [2.208, 3.802, 9.42], [0.259, 4.372, 5.989], [9.318, 0.576, 5.208], [9.02, 5.165, 12.299], [5.131, 6.697, 5.203], [1.497, 9.82, 12.471], [1.037, 4.824, 8.983], [10.289, 2.686, 11.824], [8.843, 1.992, 5.869], [10.344, 5.91, 5.586], [7.461, 5.685, 8.401], [9.013, 8.357, 5.848], [1.593, 8.544, 7.572], [6.47, 7.872, 10.553], [6.5, 4.325, 5.248], [5.68, 8.875, 9.513], [0.082, 10.446, 11.964], [5.953, 2.95, 5.85], [1.535, 7.836, 9.003], [5.596, 7.092, 15.755], [3.918, 0.04, 8.435], [10.473, 4.891, 10.218], [10.242, 4.317, 11.755], [4.258, 8.953, 8.772], [9.634, 3.344, 5.379], [9.035, 6.769, 6.05], [1.346, 0.962, 8.241], [1.507, 5.587, 13.977], [4.906, 4.066, 9.459], [6.416, 5.857, 5.669], [0.261, 8.113, 9.87], [2.049, 9.017, 6.09], [6.588, 2.133, 10.083], [10.226, 0.905, 8.272], [7.07, 6.546, 9.73], [4.352, 7.884, 7.542], [3.193, 3.701, 6.198], [1.718, 6.258, 8.737], [6.905, 6.942, 16.639], [0.735, 9.336, 5.232], [3.022, 8.296, 9.738], [3.608, 2.967, 11.461], [9.304, 1.963, 7.438], [6.811, 1.701, 11.658], [8.743, 6.346, 7.623], [9.842, 10.011, 7.545], [1.056, 4.854, 12.614], [4.4, 3.028, 5.285], [7.73, 8.488, 11.291], [3.531, 5.275, 6.679], [3.318, 5.552, 10.933], [1.684, 4.566, 15.226], [7.236, 1.981, 5.533], [2.794, 10.474, 6.197], [9.833, 9.723, 5.945], [7.792, 6.409, 5.095], [9.758, 1.206, 11.365], [6.691, 2.819, 12.816], [3.943, 6.858, 6.305], [9.787, 1.1, 9.779], [7.516, 4.09, 8.718], [8.33, 7.06, 15.947], [2.828, 7.73, 5.492], [3.059, 2.506, 7.32], [2.815, 0.906, 7.55], [1.609, 10.223, 14.017], [3.551, 8.203, 18.138], [1.802, 3.063, 20.171], [9.05, 4.107, 16.078], [1.842, 8.33, 20.158], [0.074, 5.926, 23.375], [2.956, 6.337, 13.692], [8.88, 4.431, 18.186], [0.156, 1.809, 19.628], [1.825, 8.591, 22.27], [7.072, 5.927, 23.375], [5.173, 10.473, 16.379], [1.736, 0.543, 19.979], [7.074, 7.179, 21.791], [6.962, 5.628, 17.652], [8.823, 8.59, 22.273], [5.309, 2.863, 20.043], [7.071, 4.455, 21.987], [5.32, 3.339, 22.277], [0.072, 9.705, 21.987], [8.821, 4.779, 23.802], [7.074, 0.674, 23.381], [7.071, 1.928, 21.799], [4.019, 1.744, 14.345], [0.073, 0.674, 23.381], [5.328, 10.027, 23.802], [1.823, 4.777, 23.804], [0.42, 3.202, 16.088], [-0.165, 5.903, 17.656], [7.076, 9.708, 21.984], [6.816, 8.116, 17.86], [7.017, 6.954, 19.743], [3.702, 2.899, 18.03], [5.318, 1.971, 23.753], [1.907, 1.731, 16.186], [1.821, 7.219, 23.742], [0.136, 6.81, 19.663], [5.323, 7.222, 23.745], [3.572, 5.927, 23.373], [5.296, 4.152, 18.184], [3.569, 4.454, 21.985], [8.821, 10.026, 23.805], [8.824, 1.969, 23.753], [1.827, 9.525, 18.55], [8.634, 8.314, 20.13], [5.183, 9.552, 18.127], [1.82, 1.967, 23.756], [10.264, 7.459, 16.282], [5.32, 4.781, 23.799], [3.329, 1.892, 19.733], [8.752, 5.814, 19.691], [3.598, 10.8, 18.404], [1.821, 3.336, 22.28], [0.072, 7.178, 21.79], [3.573, 7.179, 21.789], [1.825, 10.025, 23.8], [7.245, 3.137, 18.156], [8.825, 7.22, 23.747], [8.935, 0.766, 19.824], [5.418, 5.642, 19.846], [0.073, 1.927, 21.798], [1.851, 5.855, 19.696], [0.092, 8.273, 18.292], [8.821, 3.339, 22.278], [3.613, 6.738, 19.634], [3.57, 1.928, 21.798], [5.326, 8.591, 22.27], [1.664, 8.803, 16.414], [3.575, 0.674, 23.38], [3.577, 9.707, 21.986], [8.921, 3.233, 20.112], [7.263, 1.93, 19.756], [0.073, 4.454, 21.988], [9.864, 1.722, 15.237], [7.452, 2.868, 14.968], [5.495, 3.187, 16.249], [0.497, 6.743, 14.538], [2.781, 10.424, 11.718], [3.384, 6.954, 16.064], [3.966, 1.341, 12.467], [5.27, 7.51, 11.62], [4.046, 1.672, 16.299], [5.356, 8.328, 20.078], [1.522, 8.207, 12.252], [0.624, 10.599, 15.702], [0.333, 0.384, 17.908], [3.365, 7.217, 11.822], [8.707, 9.708, 18.235], [5.673, 0.579, 11.937], [8.259, 1.008, 11.868], [-0.012, 3.121, 18.035], [3.947, 5.624, 17.802], [9.603, 7.386, 11.664], [9.559, 9.359, 15.962], [6.528, 10.803, 18.859]]}, "notes_on_the_results": {"known_limit": "Where our DFT code holds a lanthanide's 4f shell in the core, it uses pslibrary's PAW files with an added f projector. That projector was set by agreement with VASP, so a repeat in VASP isn't wholly independent. "}, "run_times": ["melt and quench of 2 cells with the learned potential PET-MAD, 64 runs (166 atoms): 2,256 to 5,454 s each on 4 vCPUs (AMD EPYC, Intel Xeon).", "r²SCAN relaxation in our DFT code, 128 runs (166 atoms): 138 to 1,035 s each on 16 vCPUs (AMD EPYC, Intel Xeon).", "HSE06 single point in our DFT code, 4 runs (166 atoms): 427 to 1,024 s each on 16 vCPUs (AMD EPYC, Intel Xeon)."]}